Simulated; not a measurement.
{"formula": "Mg3BiSb", "space_group": "P2_1/m", "property": "relaxed structure and formation energy", "method": {"name": "r²SCAN+rVV10", "program": "our DFT code"}, "notes": ["A learned potential took the relaxation's first steps, and DFT finished it. No distortion of lower symmetry was looked for, except any that an order of spins or orbitals brings, so the crystal may be unstable against one.", "The values with spin–orbit coupling rest on a further run, with no atom moved. All the others leave it out. In our tests on six compounds, our DFT code and VASP differed by 0.01 eV per atom on average in the coupling's effect on the formation energy.", "The hull is built from a list of measured and predicted phases of these elements, in the same method. Most of those were relaxed by a learned potential and then loosely by DFT, which in a few left the potential's cell as it was.", "Without spin–orbit coupling, which lowers free atoms of Tl, Pb, Bi and Po, the cohesive energy is too high.", "A label such as Mg1 counts that element's sites, in the structure's order.", "Its two gaps alone don't show whether spin–orbit coupling has inverted the bands.", "Without spin–orbit coupling, the gap in r²SCAN+rVV10 of a compound of Pb, Bi or Po can be far wider than the real one, as it is in PbTe and Bi₂Te₃.", "With spin–orbit coupling a gap in r²SCAN+rVV10 is usually too narrow, unless the bands are inverted, so it needn't be nearer the real one than the gap without."], "caution": "Some of these results are doubtful; see the notes after them.", "values": {"formation_energy_eV_per_atom": -0.37, "energy_above_hull_meV_per_atom": 31, "cohesive_energy_eV_per_atom": 2.53, "band_gap_eV": 0.56, "gap_is_direct": false, "least_direct_gap_eV": 0.64, "density_g_per_cm3": 4.53, "volume_Å3_per_atom": 29.58, "magnetic_order": "none", "formation_energy_with_spin_orbit_eV_per_atom": -0.356, "band_gap_with_spin_orbit_eV": 0.35, "least_direct_gap_with_spin_orbit_eV": 0.35, "dimensions_of_bonding": 3, "is_polar": false, "nearest_neighbours_Å": {"Mg–Bi": 2.83, "Mg–Sb": 2.9}, "neighbours": {"Mg1": "1 Bi at 2.83 Å, 3 Sb (2 at 2.91 and 1 at 2.93 Å) and 2 Mg at 3.26 and 3.44 Å", "Mg2": "3 Bi (2 at 2.88 and 1 at 2.94 Å), 1 Sb at 3.03 Å and 4 Mg (2 at 3.25 and 2 at 3.31 Å)", "Mg3": "3 Sb (1 at 2.90 and 2 at 2.95 Å), 1 Bi at 2.91 Å and 6 Mg at 3.25 to 3.52 Å", "Bi": "5 Mg at 2.83 to 2.94 Å", "Sb": "7 Mg at 2.90 to 3.03 Å"}, "lowest_mixture_of_other_formulas": [{"formula": "Mg3Bi2", "space_group": "P-3m1", "share_of_atoms": 0.5, "formation_energy_eV_per_atom": -0.31, "structure_is_from": "the Materials Project"}, {"formula": "Mg3Sb2", "space_group": "Ia-3", "share_of_atoms": 0.5, "formation_energy_eV_per_atom": -0.492, "structure_is_from": "the Materials Project"}], "energy_above_that_mixture_meV_per_atom": 31}, "structure": {"cell": {"a": 6.697, "b": 4.703, "c": 9.399, "beta": 92.25}, "sites": [["Mg", "2e", 0.0009, 0.25, 0.1502], ["Mg", "2e", 0.4782, 0.25, 0.622], ["Mg", "2e", 0.5141, 0.25, 0.139], ["Bi", "2e", 0.77, 0.25, 0.3965], ["Sb", "2e", 0.7499, 0.25, 0.8874]], "relaxed_in": "r²SCAN+rVV10", "before_relaxation": {"source": "a calculated one from the Alexandria database", "space_group": "P2_1/m", "cell": {"a": 6.781, "b": 4.77, "c": 9.503, "beta": 92.15}, "sites": [["Mg", "2e", 0.0013, 0.25, 0.1471], ["Mg", "2e", 0.4748, 0.25, 0.6227], ["Mg", "2e", 0.5168, 0.25, 0.1396], ["Bi", "2e", 0.7736, 0.25, 0.398], ["Sb", "2e", 0.7495, 0.25, 0.8863]]}}, "notes_on_the_results": {"notes": ["With a gap as narrow as this crystal's, r²SCAN+rVV10 can put the wrong valley lowest, as it does in Ge.", "The formation energy is relative to hcp Mg, rhombohedral Bi and rhombohedral Sb.", "Another structure of this formula, one from the Materials Project in space group P3m1, lies 26 meV per atom below the crystal. That structure has a formation energy of −0.396 eV per atom and 26.7 Å³ per atom, and is listed with 5 atoms in its primitive cell. On its own mesh of k-points, that structure's gap is 0.5 eV in r²SCAN+rVV10 (a full calculation, which looks between those k-points, may find it up to 1 eV narrower, or closed).", "The Mg₃Sb₂ in the mixture lies 7 meV per atom below its usual form, which is in space group P-3m1 (COD 1539534).", "No moments survive from a start with parallel spins.", "The band gap is indirect, from the zone-boundary point k = (0, 0, 0.5) to Γ. The least direct gap lies at Γ. Here k is in the reciprocal axes of the conventional cell."], "on_the_method": {"known_error": "On compounds with a large volume per atom in our tests, it missed measured formation enthalpies by 0.06 eV per atom and volumes by 1.7% on average. Its competing phases and elements may have used any of our builds. Put on one zero, their energies agreed within 0.13 meV per atom in nine of ten, but about one magnetic run in fifty ended in another state."}}, "run_times": {"relaxation_and_ground_state": ["The learned potential PET-MAD, first guess at the structure, which DFT may not use (10 atoms): 13 s on 4 vCPUs (AMD EPYC).", "Our DFT code, r²SCAN+rVV10 single point, 2 runs (10 atoms): 9 s (48 k-points) and 14 s (32 k-points, spin-polarised) on 4 vCPUs (AMD EPYC).", "Our DFT code, r²SCAN+rVV10 single point (10 atoms, 140 k-points): 7 s on 16 vCPUs (AMD EPYC).", "Our DFT code, r²SCAN+rVV10 relaxation (10 atoms, 60 k-points, 6 steps): 9 s on 16 vCPUs (AMD EPYC).", "Our DFT code, r²SCAN+rVV10 single point with band energies (10 atoms, 80 k-points, bands at 140 k-points): 7 s on 16 vCPUs (AMD EPYC).", "Our DFT code, r²SCAN+rVV10 single point with band energies, 2 runs (10 atoms, 80 k-points): 11 s (bands at 10 k-points) and 14 s (bands at 20 k-points) on 4 vCPUs (AMD EPYC).", "Our DFT code, r²SCAN+rVV10+SOC single point with band energies, 2 runs (10 atoms, 48 k-points): 9 s (bands at 12 k-points) and 14 s (with a search for the band edges over many further k-points) on 16 vCPUs (AMD EPYC).", "Together these used 16 vCPU-minutes."]}}